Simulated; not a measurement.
{"formula": "W2CrFe3", "space_group": "R-3m", "property": "magnetocrystalline anisotropy and orbital moments", "method": {"name": "r²SCAN with spin–orbit coupling, in the projected form, by second variation, summed by tetrahedra, without the spins' canting", "program": "dft", "known_error": "On 20 ferromagnetic metals in our tests, given their measured structures and orders, it had the measured easy direction for 16 and the anisotropy constant within a factor of two for 10, but another order can reverse its sign. r²SCAN has no unique form for spins that can tilt. On 60 random magnets with small cells, in the DFT code but with smearing, older PAW data and coarser k-meshes, the spin–orbit part in its multicollinear form, which we trust less, differed from the projected form's by a median of 21%, and had the other sign for 6."}, "notes": ["With so heavy an element, second variation can be a third off a self-consistent result.", "The anisotropy is for 0 K, and includes the dipolar energy. We haven't tested the orbital moments against measurements.", "The remaining notes are on the crystal's structure and ground state.", "r²SCAN puts the magnetic metals Cr, Fe and Co too low in energy beside many of their compounds, so one that has been made can seem unstable, most of all where that element is among its competing phases.", "r²SCAN can give a metal moments that are too large, or that the real one lacks, and can choose the wrong order."], "values": {"anisotropy_constant_MJ_per_m3": -10.4, "anisotropy_energy_meV_per_magnetic_atom": -1.6, "easy_plane_at_right_angles_to": "c", "direction_is_clear_of_the_k_point_error": true, "orbital_moments_μB": {"spins along c": {"W": 0.002, "Fe": 0.11}, "spins along a": {"W": -0.004, "Fe": 0.106}}}, "structure": {"cell": {"a": 4.75, "c": 11.647}, "sites": [["W", "6c", 0, 0, 0.3731], ["Cr", "3a", 0, 0, 0], ["Fe", "9d", 0.5, 0, 0.5]], "relaxed_in": "r²SCAN", "starting_structure": "a calculated one from the Alexandria database"}, "ground_state": {"method": "r²SCAN", "program": "dft", "energy_above_hull_meV_per_atom": 196, "magnetic_order": "antiferromagnetic"}, "notes_on_the_results": {"notes": ["In the calculated order, spins are parallel out to 2.37 Å, and opposed in half of the Fe–Fe pairs at 4.12 Å and in half at 4.75 Å. The real crystal's pattern can be another.", "Spin–orbit coupling is added to the collinear state by second variation. In r²SCAN the spin moments within atomic spheres are W ±0.08, Fe ±2.25 μB.", "The spins lie in the plane at right angles to c. Along c they cost 1.64 meV per magnetic atom more, so K = −10.37 MJ/m³, to within about 0.81 from the k-points and how they are summed.", "In meV per magnetic atom, the energy along a less that along c is made of −1.27 from spin–orbit coupling in second variation with smearing, −0.26 from removing the smearing and −0.11 from the dipolar fields between the atoms (without a sample's shape). Half the change in each element's spin–orbit energy is W −1.65, Cr −0.07, Fe +0.20. That splits what two elements cause together equally between them, and would add up to the first part if second order were exact.", "Orbital moments are means over a site's atoms, projected on orthogonalised (Löwdin) atomic orbitals, in second variation, and positive where parallel to the atom's spin.", "The dipolar part is summed over the spin density of the run without spin–orbit coupling. It leaves out each atom's field on itself, taking an atom to be all the points that lie nearest to it.", "In its projected form, r²SCAN sees the spin density only along the direction that is being tested, so a tilt of the spins away from that direction has no exchange field. Symmetry lets the spins cant when they lie along some of these directions. The projected form leaves out the energy of that canting, which can exceed the whole anisotropy, and reverse its sign.", "The finest k-mesh has 6,912 points. The directions' energies are summed on it by tetrahedra, which have no smearing but converge more slowly with the k-mesh. The density, the spin and orbital moments and the elements' shares have a Gaussian smearing of 0.1 eV. The PAW data and the cutoff, of 561 eV, are the defaults of the DFT code."]}, "run_times": {"this_property": ["r²SCAN single point (12 atoms, 256 k-points, spin-polarised): 41 s on 4 vCPUs (Intel Xeon).", "NumPy and SciPy, dipolar sum over the spin density: 8 s on 4 vCPUs (Intel Xeon).", "r²SCAN single point with force-theorem magnetic anisotropy, continued from the converged state, 2 runs (12 atoms, 256 k-points, spin-polarised): 6.0 min (2,048-point k-mesh for the non-self-consistent bands) and 12 min (6,912-point k-mesh for the non-self-consistent bands) on 4 vCPUs (Intel Xeon).", "Together these used 74 vCPU-minutes."]}}